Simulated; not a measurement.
{"fragment": "Rh(CH2CHCH2)(CO)", "formula": "RhC4H5O", "face": "Rh(211)", "about": "Part of a network of reactions for the thermal atomic layer deposition of Rh on itself. The slab was cut from the crystal at rev-vdW-DF2's lattice (a = 3.811 Å), and is 8.4 Å thick, with its lowest 50% of atoms held. It has (111) terraces three atoms wide, between (100) steps. In rev-vdW-DF2's tests of this slab with Cl, CO and an adatom, a finer k-mesh than the energies' moved an energy of adsorption by up to 0.02 eV (1.3%), a wider cell (where the site was the same) by 0.006 eV (0.4%), and more held layers by 0.03 eV (1.7%), where the percentages are of those energies' mean size. The clean slab has no moment in rev-vdW-DF2, but r²SCAN+rVV10 has a magnetic state that is 2 meV an atom lower, which isn't used.", "method": "Plane-wave PAW DFT. rev-vdW-DF2 made the structures and vibrations, from starts that learned potentials proposed, and r²SCAN+rVV10, optB88-vdW and RPBE are single points on those structures. optB88-vdW is close kin to rev-vdW-DF2, so their agreement shows little, and RPBE has no dispersion, so it binds large fragments too weakly. A star marks what is adsorbed. Each fragment is alone in its cell on a clean face, where a film that grows is crowded and rough. Energies are electronic, with no zero-point energy unless they say so. The slab is Rh72, with its lowest 36 atoms held, in a cell of 1.07 nm² by 25 Å, with a dipole correction. Its k-mesh is 2×2 shifted for structures and 3×3 for energies, which are extrapolated from a Gaussian smearing of 0.2 eV. Each energy had a search for lower electronic states. rev-vdW-DF2's also tested for a magnet, and the other methods have spin only where it found one. Free molecules and solids were relaxed in rev-vdW-DF2 too, in cells and meshes of their own, and each method has one cutoff for them and the slab. Atoms count as bonded within 1.22 times the sum of their covalent radii plus 0.1 Å, and hollows of different stacking aren't told apart. Wavenumbers are with the slab held still, so by the reduced mass the stretch of a bond to one of its atoms is too low, by up to about half where that atom is much the lighter.", "search": "The learned potential PET-MAD relaxed 112 starts, which were made by docking it at random sites. It then tried 96 changes to the lowest. Another learned potential relaxed 144 more starts. DFT relaxed 5 of the proposed structures.", "known_errors": ["Against 9 binding energies of H, O and small molecules on Ru, Rh and Ir, derived from measurements, the mean absolute error was 0.33 eV (29% of the mean size) in rev-vdW-DF2, 0.49 (43%) in r²SCAN+rVV10, 0.33 (29%) in optB88-vdW and 0.29 (25%) in RPBE. In rev-vdW-DF2, all of them were too strong. RPBE's error is mostly that of NH₃ and two alkanes, which it binds too weakly or not at all. In rev-vdW-DF2, 7 differences between them of over 0.2 eV (0.61 on average) were 25% off, and 100% had the right sign. So rev-vdW-DF2 missed our pass mark (0.2 eV and 25%, with differences under 50% off and 85% right in sign). Trends between faces are barely tested. No measured case had a halogen, a precursor or a large ligand, or was on Mo or a compound.", "In all 26 whole reactions that were checked against tabulated enthalpies (of metal halides, carbonyls and RuO₄), all four methods put the way from the gaseous precursor to the film too far uphill, by a mean 1.6 to 1.9 eV a molecule (47% to 57% of the mean size). Their spread doesn't show this error, and how it's shared among the steps is unknown.", "A random 75 early fragments were searched again, about three times as hard and from another seed. In rev-vdW-DF2 that found a state over 0.1 eV lower (3% of a mean formation energy) in 6 of them, by at most 0.8 eV. The larger ones among them had had about 50 to 65 starts on PET-MAD, where later ones have 112."], "first_starts_that_became_something_else_on_PET-MAD": {"Rh(CO)* + CH2CHCH2*": 4, "RhH(CO)* + CH2CHCH*": 1, "Rh(CH2CCH2)(CO)* + H*": 1, "RhH(CH2CCH2)(CO)*": 1}, "formation_energy_eV": {"reaction": "Rh(solid) + 4 CH4(g) + H2O(g) → Rh(CH2CHCH2)(CO)* + 6.5 H2(g)", "rev-vdW-DF2": 2.41, "r²SCAN+rVV10": 2.58, "optB88-vdW": 2.36, "RPBE": 3.97, "range": "1.61 eV, 57% of their mean size (0.22 eV without RPBE)", "signs": "agree"}, "in_rev-vdW-DF2": {"bonded": "Rh to 5 Rh; C to 1 Rh (×3); C to 2 Rh", "bonds_to_the_slab_Å": {"Rh1–Rh(s)": [2.58, 2.58, 2.64, 2.66, 2.68], "C2–Rh(s)": [2.13], "C5–Rh(s)": [2.39, 2.5], "C7–Rh(s)": [2.1], "C10–Rh(s)": [2.0]}, "own_bonds_Å": {"Rh1–C2": 2.43, "C2–C5": 1.45, "C5–C7": 1.44, "Rh1–C10": 1.99, "C10–O11": 1.18}, "bader_charge_e": -0.28, "bader_charges_e": {"Rh1": 0.16, "C2": -0.16, "C5": -0.07, "C7": -0.11, "C10": 0.79, "O11": -1.1}, "work_function_eV": {"clean": 5.15, "with_it": 4.82}, "d_band_centre_of_the_bonded_atoms_when_clean_eV": -1.73, "largest_move_of_a_slab_atom_Å": 0.2, "wavenumbers_cm-1": "38 60 80 111 125 141 176 205 289 365 384 394 413 421 471 677 701 890 898 926 957 1012 1174 1190 1338 1374 1427 1776 2668 2979 3043 3055 3067", "poses_and_their_eV_above_it_on_the_structures_mesh": [["Rh to 5 Rh; C to 1 Rh (×3); C to 2 Rh", 0.0], ["Rh to 5 Rh; C to 1 Rh (×3)", 0.16], ["Rh to 5 Rh; C to 1 Rh (×2); C to 2 Rh", 0.17], ["Rh to 5 Rh; C to 2 Rh; H to 1 Rh; C to 1 Rh", 0.21]], "structure_Å": "Rh1 0.00 0.00 0.78; C2 0.00 -2.02 2.14; H3 -0.93 -2.00 2.70; H4 0.67 -1.14 2.37; C5 0.70 -3.28 2.12; H6 0.13 -4.15 2.48; C7 2.12 -3.46 1.97; H8 2.57 -4.30 2.51; H9 2.74 -2.56 1.91; C10 1.00 1.60 1.42; O11 1.21 2.13 2.46; Rh(s) 1.11 -0.78 -1.42; Rh(s) -1.02 0.96 -1.38; Rh(s) 1.43 1.81 -0.52; Rh(s) -2.44 -0.78 0.01; Rh(s) -0.37 -2.55 0.11; Rh(s) 1.75 -4.21 0.04"}, "run_times": ["a search for a fragment's poses with the learned potential PET-MAD (83 atoms): 1,238 s on 16 vCPUs (Intel Xeon).", "relaxations with a learned potential, and not DFT (83 atoms): 31 s on one shared H100.", "rev-vdW-DF2 relaxation of a slab, 6 runs (72 to 83 atoms): 34 to 557 s each on 16 vCPUs (AMD EPYC, Intel Xeon).", "rev-vdW-DF2 single point on a slab, with a search for lower electronic states, 3 runs (72 to 83 atoms): 25 to 363 s each on 16 vCPUs (AMD EPYC).", "r²SCAN+rVV10 single point on a slab, with a search for lower electronic states, 2 runs (72 to 83 atoms): 122 to 172 s each on 16 vCPUs (AMD EPYC).", "optB88-vdW single point on a slab, with a search for lower electronic states, 2 runs (72 to 83 atoms): 38 to 65 s each on 16 vCPUs (AMD EPYC).", "RPBE single point on a slab, with a search for lower electronic states, 2 runs (72 to 83 atoms): 29 to 71 s each on 16 vCPUs (AMD EPYC, Intel Xeon).", "rev-vdW-DF2 force constants of an adsorbate by finite differences in the DFT code, 2 runs (83 atoms): 681 to 1,313 s each on 16 vCPUs (AMD EPYC, Intel Xeon)."]}